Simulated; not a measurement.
{"fragment": "CH3NCC(CH2)O", "formula": "C4H5NO", "face": "δ-Ni₂Si(100)", "about": "Part of a network of reactions for the thermal atomic layer deposition of Ni2Si on itself. The slab was cut from the crystal at rev-vdW-DF2's lattice (a = 5.016, b = 3.715, c = 7.040 Å), and is 6.9 Å thick, with its lowest 44% of atoms held and Ni outermost. In rev-vdW-DF2 it had the lowest surface energy, by only 1 to 3%, of 57 endings of 9 low-index faces that aren't polar, each in its smallest cell, at chemical potentials midway between those of the film's equilibria with its two neighbouring solids. In rev-vdW-DF2's tests of this slab with Cl, CO and an adatom, a finer k-mesh than the energies' moved an energy of adsorption by up to 0.007 eV (0.5%), a wider cell (where the site was the same) by 0.009 eV (0.7%), and more held layers by 0.07 eV (5.0%), where the percentages are of those energies' mean size. The film is taken to be this form of the crystal, though it may grow in another, or be amorphous.", "method": "Plane-wave PAW DFT. rev-vdW-DF2 made the structures and vibrations, from starts that learned potentials proposed, and r²SCAN+rVV10, optB88-vdW and RPBE are single points on those structures. optB88-vdW is close kin to rev-vdW-DF2, so their agreement shows little, and RPBE has no dispersion, so it binds large fragments too weakly. A star marks what is adsorbed. Each fragment is alone in its cell on a clean face, where a film that grows is crowded and rough. Energies are electronic, with no zero-point energy unless they say so. The slab is Ni48Si24, with its lowest 32 atoms held, in a cell of 1.05 nm² by 25 Å, with a dipole correction. Its k-mesh is 2×2 shifted for structures and 3×3 for energies, which are extrapolated from a Gaussian smearing of 0.2 eV. Each energy had a search for lower electronic states. rev-vdW-DF2's also tested for a magnet, and the other methods have spin only where it found one. Free molecules and solids were relaxed in rev-vdW-DF2 too, in cells and meshes of their own, and each method has one cutoff for them and the slab. Atoms count as bonded within 1.22 times the sum of their covalent radii plus 0.1 Å, and hollows of different stacking aren't told apart. Wavenumbers are with the slab held still, so by the reduced mass the stretch of a bond to one of its atoms is too low, by up to about half where that atom is much the lighter.", "search": "The learned potential PET-MAD relaxed 112 starts, which were made by docking it at random sites. It then tried 96 changes to the lowest. Another learned potential relaxed 144 more starts. DFT relaxed 5 of the proposed structures.", "known_errors": ["Against 9 binding energies of H, O and small molecules on Ru, Rh and Ir, derived from measurements, the mean absolute error was 0.33 eV (29% of the mean size) in rev-vdW-DF2, 0.49 (43%) in r²SCAN+rVV10, 0.33 (29%) in optB88-vdW and 0.29 (25%) in RPBE. In rev-vdW-DF2, all of them were too strong. RPBE's error is mostly that of NH₃ and two alkanes, which it binds too weakly or not at all. In rev-vdW-DF2, 7 differences between them of over 0.2 eV (0.61 on average) were 25% off, and 100% had the right sign. So rev-vdW-DF2 missed our pass mark (0.2 eV and 25%, with differences under 50% off and 85% right in sign). Trends between faces are barely tested. No measured case had a halogen, a precursor or a large ligand, or was on Mo or a compound.", "A random 75 early fragments were searched again, about three times as hard and from another seed. In rev-vdW-DF2 that found a state over 0.1 eV lower (3% of a mean formation energy) in 6 of them, by at most 0.8 eV. The larger ones among them had had about 50 to 65 starts on PET-MAD, where later ones have 112."], "formation_energy_eV": {"reaction": "4 CH4(g) + H2O(g) + NH3(g) → CH3NCC(CH2)O* + 8 H2(g)", "rev-vdW-DF2": 4.69, "r²SCAN+rVV10": 5.18, "optB88-vdW": 4.69, "RPBE": 6.82, "range": "2.13 eV, 40% of their mean size (0.49 eV without RPBE)", "signs": "agree"}, "in_rev-vdW-DF2": {"bonded": "C to 1 Ni (×2); O to 1 Si; C to 2 Ni; N to 1 Ni and 1 Si", "bonds_to_the_slab_Å": {"C1–Ni(s)": [2.08], "C4–Ni(s)": [2.04], "O5–Si(s)": [1.77], "C6–Ni(s)": [1.91, 2.0], "N7–Si(s)": [1.84], "N7–Ni(s)": [2.11]}, "own_bonds_Å": {"C1–C4": 1.4, "C4–O5": 1.39, "C4–C6": 1.47, "C6–N7": 1.37, "N7–C8": 1.46}, "bader_charge_e": -1.6, "bader_charges_e": {"C1": -0.1, "C4": 0.41, "O5": -1.26, "C6": 0.14, "N7": -1.35, "C8": 0.32}, "work_function_eV": {"clean": 4.95, "with_it": 4.33}, "d_band_centre_of_the_bonded_atoms_when_clean_eV": -1.52, "largest_move_of_a_slab_atom_Å": 0.31, "poses_and_their_eV_above_it_on_the_structures_mesh": [["C to 1 Ni (×2); O to 1 Si; C to 2 Ni; N to 1 Ni and 1 Si", 0.0], ["C to 1 Ni (×3); O to 1 Si; N to 1 Ni", 0.11], ["O to 1 Si; C to 1 Ni; N to 1 Ni", 0.2], ["C to 1 Ni; O to 1 Ni; C to 2 Ni; N to 1 Ni", 0.29], ["C to 1 Ni (×2); O to 1 Ni; C to 2 Ni; N to 1 Ni", 0.45]], "structure_Å": "C1 0.00 0.00 2.11; H2 -0.80 0.54 2.61; H3 1.02 0.16 2.45; C4 -0.32 -1.17 1.43; O5 -1.64 -1.58 1.24; C6 0.61 -2.06 0.71; N7 0.87 -3.38 1.00; C8 0.75 -3.96 2.33; H9 1.32 -4.90 2.36; H10 1.15 -3.27 3.09; H11 -0.31 -4.17 2.54; Ni(s) -0.08 0.32 0.06; Si(s) -1.89 -1.54 -0.51; Ni(s) 0.33 -1.81 -1.26; Ni(s) 2.40 -2.26 0.06; Si(s) 0.82 -4.12 -0.68"}, "run_times": ["a search for a fragment's poses with the learned potential PET-MAD (83 atoms): 958 s on 16 vCPUs (Intel Xeon).", "relaxations with a learned potential, and not DFT (83 atoms): 30 s on one shared H100.", "rev-vdW-DF2 relaxation of a slab, 6 runs (72 to 83 atoms): 23 to 681 s each on 16 vCPUs (AMD EPYC, Intel Xeon).", "rev-vdW-DF2 single point on a slab, with a search for lower electronic states, 3 runs (72 to 83 atoms): 17 to 293 s each on 16 vCPUs (AMD EPYC).", "r²SCAN+rVV10 single point on a slab, with a search for lower electronic states, 2 runs (72 to 83 atoms): 100 to 138 s each on 16 vCPUs (AMD EPYC).", "optB88-vdW single point on a slab, with a search for lower electronic states, 2 runs (72 to 83 atoms): 37 to 131 s each on 16 vCPUs (AMD EPYC, Intel Xeon).", "RPBE single point on a slab, with a search for lower electronic states, 2 runs (72 to 83 atoms): 30 to 37 s each on 16 vCPUs (AMD EPYC).", "rev-vdW-DF2 force constants of an adsorbate by finite differences in the DFT code, 2 runs (83 atoms): 446 to 1,505 s each on 16 vCPUs (AMD EPYC, Intel Xeon)."]}